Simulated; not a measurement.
{"material": "amorphous SiO₂/largely crystalline HfO₂ with an oxide layer of 75% Al and 25% La", "family": "dipole layers between amorphous silica and largely crystalline hafnia", "design": {"dopant": "Al", "codopant": "La", "share": 25}, "added_cations_1e14_per_cm2": {"Al": 5.44, "La": 1.81}, "method": "Learned potentials made this structure. NEP89 quenched the two films, and PET-MAD relaxed them, and then, with every mass set to 25 u, melted the middle of the stack at 5000 K, held it at 3200 K for 4.5 ps, cooled it to 1400 K in 9 ps and then to 100 K, and relaxed it. r²SCAN at 500 eV (PAW, Γ point, dipole correction) then relaxed it for up to 12 steps, towards 0.12 eV/Å. Atoms tagged 0 stayed where the potentials put them, and those tagged 2 moved as one body. The undoped stacks' and crystalline oxides' values were calculated beforehand in the DFT code, with the same PAW files. A threshold shift is the vacuum step of a blank, which is the same stack with a layer of HfO₂, less this stack's.", "check_against_measurements": "This method missed its check: for six elements, differences between mean shifts were 0.32 V off, where 0.25 was allowed and predicting no change gives 0.44. That supports a large change's direction, and not its size. The other quantities are unchecked. Measured with Al alone, in other stacks: +40 mV for each 10¹⁴/cm² (Suarez-Segovia et al., IEEE Electron Device Letters), and +0.12 V for 0.56 nm of its oxide (Zheng et al., IEEE Transactions on Electron Devices, 2022).", "limits": "There is no silicon channel, gate metal or fixed charge, and the layer was put at the interface by hand. The potentials have no explicit long-range electrostatics. PET-MAD's energies favour large dipoles more than r²SCAN's do, so it probably exaggerates differences between layers. The slab's free faces can set its gap. The melt's height is fixed by an assumed volume for each oxide, which the added thickness mostly repeats.", "note": "This is one small glass. Its step scatters from glass to glass by 0.6 to 1.2 V, depending on the layer, so only the mean of many is a prediction. A state's shares are as the DFT code divides it among the atoms, and another division would give other shares.", "zero_of_the_shifts": "The blank only adds HfO₂ to HfO₂, which should shift nothing, yet its vacuum step lies 0.26 ± 0.05 V from that of the stack with no layer, for an unknown cause. So the zero of these shifts is unsure by about that much, and those from the blank were mostly more negative than the measured ones. This layer's mean shift is negative from the blank and positive from the stack with no layer, so the calculation doesn't show which way it moves a threshold.", "threshold_shift_of_all_cells_V": {"mean": -0.22, "standard_error": 0.081, "cells": 126, "mean_from_the_stack_with_no_layer": 0.052}, "r2SCAN": {"vacuum_step_hafnia_less_silica_eV": -0.331, "slab_gap_eV": 4.05, "highest_filled_state_shares": {"O": 0.95, "Si": 0.0, "Hf": 0.05, "La": 0.0, "Al": 0.0}, "lowest_empty_state_shares": {"O": 0.6, "Si": 0.07, "Hf": 0.2, "La": 0.08, "Al": 0.05}, "threshold_shift_V": -1.309, "largest_force_left_eV_per_angstrom": 0.071, "dopants": {"Al": {"effective_coordination_number": 4.03, "oxygen_bond_angstrom": 1.781, "share_of_its_oxygens_on_Si": 0.57, "share_of_its_oxygens_on_Hf": 0.61}, "La": {"effective_coordination_number": 3.27, "oxygen_bond_angstrom": 2.254, "share_of_its_oxygens_on_Si": 0.86, "share_of_its_oxygens_on_Hf": 0.29}}, "Si_O_Si_bridges": 38, "oxygens_on_one_Si": 20, "O_O_bonds": 0}, "HSE06_on_that_structure": {"vacuum_step_hafnia_less_silica_eV": -0.38, "slab_gap_eV": 5.046}, "structure_from_the_learned_potentials": {"cell_angstrom": [10.5, 10.5, 29.0], "elements": "O O Si O Si O Si O O O O Si O Si O O Si O O O O O O Si O O O O Si O O O Si Si Si O O Si O O Si O Si O O Si Si O O Si O Si Si O Si Si O O O O O O O O O O O Si O O Si Si O O Hf Hf O O O Hf Hf O O O O Hf Hf O Hf O Hf Hf O O O O O O O Hf Hf O O O O O O O O O Hf Hf O O O Hf Hf O O Hf O Hf O O O O Hf O Hf Hf O Hf Hf O O O O O Hf O Hf O O O O La Al O O Al O O O O O La O Al Al O O O Al Al", "tags": "00001100111011010101000000110000100001011011001110101111010001100100101011122122111212212221211121221111211112211212122221222111222112221212122111111111111111111111", "positions_angstrom": [[2.664, 7.051, 7.632], [5.564, 3.476, 8.103], [6.219, 0.589, 7.133], [2.446, 10.055, 9.043], [3.388, 2.624, 11.871], [6.439, 10.142, 10.228], [6.163, 3.412, 6.603], [1.375, 8.033, 5.599], [5.096, 3.859, 15.176], [5.263, 8.376, 12.114], [7.097, 7.097, 10.415], [8.824, 4.387, 7.421], [4.556, 2.605, 13.02], [5.246, 8.989, 13.76], [7.292, 1.156, 8.245], [1.028, 5.453, 11.016], [5.41, 6.345, 6.109], [4.056, 7.05, 10.045], [6.736, 7.254, 5.8], [0.255, 9.889, 10.448], [0.376, 8.959, 7.851], [8.032, 5.595, 8.101], [9.531, 3.603, 8.661], [0.558, 3.048, 8.683], [3.46, 4.846, 8.682], [6.916, 9.828, 6.399], [2.873, 1.142, 11.594], [6.591, 2.318, 10.542], [0.179, 8.973, 6.252], [4.008, 6.889, 5.415], [3.392, 2.081, 8.703], [5.607, 4.732, 5.786], [0.779, 3.942, 11.555], [7.649, 8.38, 6.591], [3.836, 6.4, 8.559], [9.908, 4.815, 6.28], [5.872, 1.86, 6.136], [10.447, 7.332, 13.978], [5.21, 6.528, 7.708], [1.453, 7.803, 10.046], [9.475, 10.41, 11.262], [7.77, 8.082, 8.201], [4.299, 6.959, 11.66], [9.576, 6.85, 9.895], [9.162, 8.438, 5.953], [3.307, 0.58, 8.081], [8.111, 6.846, 9.174], [10.041, 5.865, 14.406], [10.015, 0.42, 12.719], [0.934, 4.253, 6.175], [2.112, 3.53, 12.409], [4.21, 3.451, 8.967], [7.194, 1.023, 9.857], [2.974, 7.174, 12.584], [1.125, 9.18, 9.255], [6.596, 4.634, 15.505], [0.987, 2.714, 5.553], [4.19, 3.418, 10.633], [1.383, 4.032, 7.704], [1.86, 5.415, 5.542], [4.829, 0.07, 7.829], [0.931, 2.976, 10.238], [8.761, 0.985, 10.348], [2.594, 0.757, 6.626], [7.766, 3.491, 6.621], [10.016, 3.028, 14.926], [0.278, 0.039, 5.746], [2.464, 6.873, 6.012], [5.131, 5.709, 12.133], [0.528, 1.597, 7.935], [0.381, 6.898, 10.858], [1.073, 1.298, 6.405], [5.303, 8.262, 17.783], [1.363, 7.714, 14.78], [9.187, 1.797, 19.413], [2.54, 8.635, 23.164], [1.069, 8.638, 21.771], [2.521, 3.384, 19.682], [9.04, 8.646, 21.563], [2.542, 1.633, 23.163], [1.205, 3.7, 18.339], [10.084, 10.438, 19.84], [10.308, 3.504, 19.909], [1.394, 10.386, 23.585], [4.378, 7.999, 14.649], [2.541, 5.131, 23.162], [10.458, 3.384, 22.048], [7.788, 6.588, 18.504], [7.794, 5.136, 23.148], [3.839, 6.883, 23.534], [5.204, 6.885, 22.058], [6.296, 10.104, 18.055], [3.838, 10.384, 23.539], [7.485, 1.231, 18.49], [10.437, 5.317, 17.809], [2.828, 5.822, 15.658], [9.041, 1.635, 21.566], [10.173, 6.889, 19.98], [1.072, 5.133, 21.765], [5.202, 10.385, 22.061], [3.897, 4.778, 19.498], [6.404, 6.152, 15.969], [4.928, 10.189, 19.558], [7.551, 8.842, 16.731], [3.786, 8.639, 21.578], [7.515, 9.258, 19.337], [7.922, 3.56, 19.228], [5.322, 3.426, 19.926], [2.352, 8.12, 18.217], [6.316, 8.636, 21.765], [5.205, 3.384, 22.058], [8.387, 10.38, 13.904], [2.145, 3.166, 16.514], [6.318, 1.633, 21.772], [1.774, 0.717, 14.775], [10.459, 6.885, 22.047], [9.01, 5.284, 19.33], [9.091, 6.888, 23.516], [6.648, 10.383, 23.583], [7.793, 8.636, 23.15], [9.044, 5.137, 21.563], [6.282, 2.922, 18.178], [1.394, 3.385, 23.585], [9.089, 10.388, 23.526], [3.79, 1.632, 21.578], [2.414, 5.456, 18.179], [3.965, 8.425, 19.327], [7.259, 3.73, 16.654], [7.796, 1.634, 23.154], [10.456, 10.388, 22.051], [3.838, 3.38, 23.534], [5.323, 1.648, 14.711], [9.303, 8.635, 19.418], [6.318, 5.136, 21.764], [6.649, 3.388, 23.579], [1.396, 6.882, 23.579], [4.71, 6.712, 19.916], [9.089, 3.387, 23.519], [0.52, 1.745, 15.847], [3.79, 5.131, 21.578], [1.348, 6.817, 17.166], [1.072, 1.636, 21.769], [6.65, 6.887, 23.578], [10.208, 8.255, 17.454], [0.11, 7.558, 12.355], [2.02, 10.152, 12.931], [6.734, 7.288, 17.246], [4.655, 4.197, 17.649], [8.334, 9.359, 11.867], [6.81, 8.706, 11.085], [7.105, 1.43, 13.985], [5.548, 1.258, 16.73], [4.524, 10.454, 13.873], [9.415, 0.214, 15.678], [9.857, 3.927, 12.322], [6.409, 3.896, 12.019], [7.562, 4.474, 14.157], [3.566, 4.309, 16.257], [9.224, 9.021, 16.243], [9.401, 8.454, 14.547], [0.027, 1.991, 17.842], [6.798, 9.174, 14.038], [9.37, 4.308, 13.992], [2.99, 7.0, 14.364]]}, "structure_after_r2SCAN": {"cell_angstrom": [10.5, 10.5, 29.0], "elements": "O O Si O Si O Si O O O O Si O Si O O Si O O O O O O Si O O O O Si O O O Si Si Si O O Si O O Si O Si O O Si Si O O Si O Si Si O Si Si O O O O O O O O O O O Si O O Si Si O O Hf Hf O O O Hf Hf O O O O Hf Hf O Hf O Hf Hf O O O O O O O Hf Hf O O O O O O O O O Hf Hf O O O Hf Hf O O Hf O Hf O O O O Hf O Hf Hf O Hf Hf O O O O O Hf O Hf O O O O La Al O O Al O O O O O La O Al Al O O O Al Al", "tags": "00001100111011010101000000110000100001011011001110101111010001100100101011122122111212212221211121221111211112211212122221222111222112221212122111111111111111111111", "positions_angstrom": [[2.664, 7.051, 7.632], [5.564, 3.476, 8.103], [6.219, 0.589, 7.133], [2.446, 10.055, 9.043], [3.52, 2.53, 11.826], [6.516, 10.15, 10.247], [6.163, 3.412, 6.603], [1.375, 8.033, 5.599], [5.482, 3.72, 14.962], [5.43, 8.328, 12.062], [7.182, 7.069, 10.416], [8.824, 4.387, 7.421], [4.673, 2.451, 12.965], [5.466, 8.858, 13.735], [7.292, 1.156, 8.245], [1.194, 5.357, 10.834], [5.41, 6.345, 6.109], [4.139, 7.095, 9.996], [6.736, 7.254, 5.8], [0.338, 9.81, 10.448], [0.376, 8.959, 7.851], [8.032, 5.595, 8.101], [9.531, 3.603, 8.661], [0.558, 3.048, 8.683], [3.46, 4.846, 8.682], [6.916, 9.828, 6.399], [3.006, 1.073, 11.457], [6.746, 2.334, 10.564], [0.179, 8.973, 6.252], [4.008, 6.889, 5.415], [3.392, 2.081, 8.703], [5.607, 4.732, 5.786], [0.949, 3.88, 11.476], [7.649, 8.38, 6.591], [3.836, 6.4, 8.559], [9.908, 4.815, 6.28], [5.872, 1.86, 6.136], [10.696, 7.139, 13.896], [5.21, 6.528, 7.708], [1.533, 7.744, 9.962], [9.562, 10.39, 11.223], [7.77, 8.082, 8.201], [4.424, 6.986, 11.592], [9.657, 6.789, 9.824], [9.162, 8.438, 5.953], [3.307, 0.58, 8.081], [8.163, 6.837, 9.158], [10.325, 5.68, 14.378], [10.125, 0.392, 12.658], [0.934, 4.253, 6.175], [2.26, 3.467, 12.35], [4.21, 3.451, 8.967], [7.276, 1.022, 9.859], [3.098, 7.302, 12.479], [1.163, 9.134, 9.228], [6.961, 4.426, 15.376], [0.987, 2.714, 5.553], [4.29, 3.386, 10.612], [1.383, 4.032, 7.704], [1.86, 5.415, 5.542], [4.829, 0.07, 7.829], [1.016, 2.88, 10.194], [8.867, 0.924, 10.253], [2.594, 0.757, 6.626], [7.766, 3.491, 6.621], [10.341, 2.821, 14.752], [0.278, 0.039, 5.746], [2.464, 6.873, 6.012], [5.121, 5.683, 12.124], [0.528, 1.597, 7.935], [0.492, 6.786, 10.753], [1.073, 1.298, 6.405], [5.782, 7.962, 17.614], [1.617, 7.503, 14.691], [9.696, 1.386, 19.166], [3.074, 8.214, 22.904], [1.604, 8.217, 21.511], [3.016, 3.033, 19.442], [9.574, 8.225, 21.303], [3.076, 1.212, 22.904], [1.699, 3.308, 18.102], [10.573, 10.022, 19.565], [10.812, 3.102, 19.658], [1.928, 9.965, 23.325], [4.648, 7.802, 14.586], [3.075, 4.71, 22.902], [10.992, 2.963, 21.788], [8.352, 6.354, 18.367], [8.329, 4.716, 22.888], [4.373, 6.463, 23.274], [5.738, 6.465, 21.798], [6.749, 9.807, 17.925], [4.372, 9.963, 23.279], [8.008, 0.902, 18.191], [10.937, 4.934, 17.596], [3.123, 5.586, 15.387], [9.575, 1.215, 21.306], [10.716, 6.498, 19.722], [1.607, 4.713, 21.505], [5.736, 9.964, 21.801], [4.408, 4.401, 19.238], [6.823, 5.926, 15.886], [5.371, 9.829, 19.397], [8.025, 8.585, 16.622], [4.321, 8.218, 21.318], [7.97, 9.003, 19.21], [8.438, 3.2, 18.976], [5.825, 3.055, 19.671], [2.819, 7.685, 18.021], [6.85, 8.216, 21.505], [5.739, 2.964, 21.798], [8.601, 10.247, 13.893], [2.588, 2.834, 16.224], [6.852, 1.213, 21.512], [2.001, 0.364, 14.532], [10.994, 6.465, 21.787], [9.52, 4.901, 19.12], [9.625, 6.468, 23.256], [7.182, 9.962, 23.323], [8.327, 8.216, 22.89], [9.578, 4.716, 21.303], [6.782, 2.584, 17.929], [1.928, 2.965, 23.325], [9.624, 9.967, 23.266], [4.324, 1.211, 21.318], [2.973, 5.004, 17.766], [4.429, 8.05, 19.121], [7.705, 3.468, 16.421], [8.33, 1.213, 22.894], [10.99, 9.967, 21.791], [4.372, 2.96, 23.274], [5.538, 1.484, 14.641], [9.722, 8.22, 19.19], [6.852, 4.716, 21.504], [7.183, 2.968, 23.319], [1.931, 6.462, 23.319], [5.208, 6.325, 19.646], [9.623, 2.966, 23.259], [0.895, 1.52, 15.61], [4.324, 4.71, 21.318], [1.745, 6.479, 16.938], [1.606, 1.216, 21.509], [7.184, 6.466, 23.318], [10.662, 7.94, 17.23], [0.274, 7.367, 12.271], [2.207, 9.923, 12.641], [7.237, 7.033, 17.134], [5.159, 3.846, 17.399], [8.465, 9.298, 11.807], [6.934, 8.7, 11.055], [7.308, 1.282, 13.903], [5.923, 1.0, 16.601], [4.735, 10.305, 13.815], [9.756, 0.026, 15.58], [10.035, 3.893, 12.216], [6.465, 3.882, 12.07], [7.876, 4.347, 13.996], [3.899, 4.153, 16.158], [9.675, 8.82, 16.106], [9.678, 8.292, 14.406], [0.547, 1.603, 17.617], [7.018, 9.02, 14.013], [9.65, 4.139, 13.911], [3.244, 6.872, 14.215]]}, "run_times": ["melt and quench of 2 cells with the learned potential PET-MAD, 64 runs (164 atoms): 3,128 to 5,920 s each on 4 vCPUs (AMD EPYC).", "r²SCAN relaxation, 128 runs (164 atoms): 128 to 1,549 s each on 16 vCPUs (AMD EPYC, Intel Xeon).", "HSE06 single point, 4 runs (164 atoms): 584 to 747 s each on 16 vCPUs (Intel Xeon)."]}